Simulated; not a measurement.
{"material": "Y2AlGe3", "space_group": "Pnma (62)", "method": "Plane-wave PAW DFT in our DFT code, on a perfect, fully ordered crystal, which may really be disordered, or stable only at another pressure or temperature. The main method, r²SCAN, relaxed it at 0 K within its space group, and searched its primitive cell for a lower electronic or magnetic state. Its Fermi surface is in r²SCAN, PBEsol, LAK (the meta-GGA of Lebeda, Aschebrock and Kümmel), HSE06 and r²SCAN with spin–orbit coupling, all from that structure and any moments, with no further search. Spin–orbit coupling is left out unless it's named. The interpolated bands were cut into sheets at a row of energies, for a thermal mean at 295 K, and Chambers's formula was summed over the electrons' semiclassical orbits on them, without magnetic breakdown. Except in any section on phonons, the scattering isn't calculated. Every state is assumed to have either the same mean free path λ or the same relaxation time, whose size then cancels from the weak-field Hall coefficient. In PBEsol, LAK and r²SCAN with spin–orbit coupling the sheets are the program's coarser ones, since the run with the usual ones failed. The Hall tensors for assumed scattering in PBEsol, LAK and r²SCAN with spin–orbit coupling, at 295 K, and any bands' parts of them, come instead from further runs, in which our own code summed the weak-field limit of Chambers's formula over the sheets' triangles, with no orbits. Those sheets were cut at the usual accuracy, though in LAK and r²SCAN with spin–orbit coupling without the program's optional refinement.", "definitions": "The Hall tensor R is that of E = (R B) × J, and is negative for electrons. Its mean is a third of its trace. The Hall density is 1/|eR|, from that mean, and counts the carriers only for a single round pocket. ρλ is the resistivity times an equal path, and its mean is that of the mean conductivity. The Hall mobility is the size of the mean R over the mean resistivity, so in an anisotropic metal it mixes directions. It's left out where the anisotropy is extreme, or puts it above the mobility for every choice of axes. The ballistic conductance is per area of the named plane. x lies along a, y in the plane of a and b, and z at right angles to both.", "tests": "Our tests, as shares of a Hall tensor's largest component (or of 0.5e-10 m³/C, if that is more), for assumed scattering: in the main method, finer meshes and sheets moved about 4,000 metals' tensors at 0 K by a median 0.3%, about one in 100 by over 10%, and the worst by 56%. Our own sum over the triangles stands in for the orbits where the usual sheets failed, where ρλ differs over tenfold between directions, or where the tensors at 0 and 295 K lie very far apart. In PBEsol, VASP with BoltzTraP2 repeated 131 cells of up to 8 atoms within a median 2.5% for equal paths and 5% for equal times, though a tenth were over about 20% off, and the worst 73%. The finer settings moved the mean transverse magnetoresistance at 100 T nm by a median 0.3% of itself and up to 20%, where it's over 0.001%. HSE06's k-mesh is twice as coarse as the others', and neither it nor the phonons' meshes were tested.", "lab_check": "Our Hall coefficients missed their lab check, which was fixed beforehand for equal paths. In 15 nonmagnetic compounds at room temperature, two of them silicides and none an aluminide, the main method's differed from the measured ones by a median 59%, with one sign wrong, and 5 of 14 elements' signs were wrong too. For equal times the compounds' differed by 57%, with no sign wrong. With the phonons' own scattering they differed by 39%, with no sign wrong, in the 14 that gave a value. Most of the measurements are of films or were read off figures, and three doubtful ones were left out. Other studies of three of our worst misses, which we looked for only afterwards, differ from those used by up to tenfold and lie nearer to ours, so these figures may overstate our errors up to twofold.", "doubts": ["Some of these results are doubtful; see the notes after them."], "with_the_phonons'_scattering": "Its phonons weren't calculated, so its stability is unchecked too.", "Hall_coefficient_at_295_K_for_assumed_scattering_1e-10_m3_C": {"r²SCAN": {"equal_mean_free_paths": {"field along a": -7.39, "field along b": -0.081, "field along c": 6.46, "mean": -0.34}, "equal_relaxation_times": {"field along a": -6.14, "field along b": 0.133, "field along c": 5.68, "mean": -0.108}}, "PBEsol": {"equal_mean_free_paths": {"field along a": -5.83, "field along b": 1.52, "field along c": 5.12, "mean": 0.271}, "equal_relaxation_times": {"field along a": -6.3, "field along b": 0.487, "field along c": 4.25, "mean": -0.521}}, "LAK": {"equal_mean_free_paths": {"field along a": -7.46, "field along b": -0.499, "field along c": 6.28, "mean": -0.562}, "equal_relaxation_times": {"field along a": -5.67, "field along b": -0.739, "field along c": 5.38, "mean": -0.343}}, "HSE06": {"equal_mean_free_paths": {"field along a": -5.56, "field along b": -0.036, "field along c": 6.72, "mean": 0.374}, "equal_relaxation_times": {"field along a": -4.11, "field along b": 0.109, "field along c": 6.48, "mean": 0.827}}, "r²SCAN with spin–orbit coupling": {"equal_mean_free_paths": {"field along a": -6.39, "field along b": -1.21, "field along c": 6.46, "mean": -0.383}, "equal_relaxation_times": {"field along a": -4.54, "field along b": -0.995, "field along c": 6.01, "mean": 0.159}}}, "its_mean_for_equal_paths": {"sign": "The methods disagree on its sign.", "range_across_methods_1e-10_m3_C": 0.936, "as_percent_of_their_mean_size": 240.0, "equal_times_give_the_opposite_sign_in": ["PBEsol", "r²SCAN with spin–orbit coupling"]}, "by_band_in_r²SCAN_for_equal_paths": {"about": "The bands near the Fermi level, upwards in energy, but for those with next to no part. Two that a screw axis sticks together on a face of the zone count as one.", "bands": [{"percent_of_the_conductivity": 38.5, "part_of_the_mean_Hall_coefficient_1e-10_m3_C": 2.61}, {"percent_of_the_conductivity": 61.2, "part_of_the_mean_Hall_coefficient_1e-10_m3_C": -2.29}, {"percent_of_the_conductivity": 0.3, "part_of_the_mean_Hall_coefficient_1e-10_m3_C": -0.662}]}, "magnetoresistance": {"about": "The rise of the resistivity in a field, in % and to no finer than 0.001, for equal paths. It depends only on the field times the path. A mean is over fields and currents along x, y and z. These values have no lab check.", "transverse_mean": {"r²SCAN": {"100 T nm": 2.5, "1000 T nm": 50.0}, "PBEsol": {"100 T nm": 2.9, "1000 T nm": 57.0}, "LAK": {"100 T nm": 2.5, "1000 T nm": 50.0}, "HSE06": {"100 T nm": 2.5, "1000 T nm": 47.0}, "r²SCAN with spin–orbit coupling": {"100 T nm": 4.1, "1000 T nm": 91.0}}, "longitudinal_mean": {"r²SCAN": {"100 T nm": 1.2, "1000 T nm": 21.0}, "PBEsol": {"100 T nm": 1.3, "1000 T nm": 22.0}, "LAK": {"100 T nm": 1.1, "1000 T nm": 21.0}, "HSE06": {"100 T nm": 1.2, "1000 T nm": 21.0}, "r²SCAN with spin–orbit coupling": {"100 T nm": 1.0, "1000 T nm": 15.0}}, "in_r²SCAN_at_100_T_nm": {"field along x": {"current along x": 0.53, "current along y": 2.0, "current along z": 3.1}, "field along y": {"current along x": 0.81, "current along y": 1.4, "current along z": 4.5}, "field along z": {"current along x": 1.3, "current along y": 3.6, "current along z": 1.6}}}, "Fermi_surface": {"r²SCAN": {"rho_lambda_1e-16_ohm_m2": {"along a": 15.6, "along b": 43.1, "along c": 54.5, "mean": 28.4}, "mean_speed_1e5_m_s": 4.77, "ballistic_conductance_1e15_S_m2": {"(001)": 0.179, "(100)": 0.375, "(010)": 0.19, "(110)": 0.276, "(101)": 0.358, "(011)": 0.188, "(111)": 0.271}}, "PBEsol": {"rho_lambda_1e-16_ohm_m2": {"along a": 15.6, "along b": 39.1, "along c": 50.3, "mean": 27.4}, "mean_speed_1e5_m_s": 4.24, "ballistic_conductance_1e15_S_m2": {"(001)": 0.19, "(100)": 0.382, "(010)": 0.204, "(110)": 0.286, "(101)": 0.364, "(011)": 0.203, "(111)": 0.282}}, "LAK": {"rho_lambda_1e-16_ohm_m2": {"along a": 15.6, "along b": 42.8, "along c": 54.9, "mean": 28.4}, "mean_speed_1e5_m_s": 4.78, "ballistic_conductance_1e15_S_m2": {"(001)": 0.178, "(100)": 0.375, "(010)": 0.19, "(110)": 0.276, "(101)": 0.358, "(011)": 0.189, "(111)": 0.272}}, "HSE06": {"rho_lambda_1e-16_ohm_m2": {"along a": 15.8, "along b": 42.9, "along c": 55.6, "mean": 28.7}, "mean_speed_1e5_m_s": 5.43, "ballistic_conductance_1e15_S_m2": {"(001)": 0.177, "(100)": 0.371, "(010)": 0.19, "(110)": 0.274, "(101)": 0.354, "(011)": 0.189, "(111)": 0.27}}, "r²SCAN with spin–orbit coupling": {"rho_lambda_1e-16_ohm_m2": {"along a": 15.8, "along b": 44.0, "along c": 58.9, "mean": 29.1}, "mean_speed_1e5_m_s": 4.67, "ballistic_conductance_1e15_S_m2": {"(001)": 0.169, "(100)": 0.368, "(010)": 0.185, "(110)": 0.27, "(101)": 0.351, "(011)": 0.183, "(111)": 0.266}}}, "at_0_K": {"Hall_coefficient_1e-10_m3_C": {"r²SCAN": {"equal_mean_free_paths": {"field along a": -8.74, "field along b": -0.652, "field along c": 5.34, "mean": -1.35}, "equal_relaxation_times": {"field along a": -7.09, "field along b": -0.329, "field along c": 4.78, "mean": -0.879}}}, "largest_change_of_a_component_with_finer_meshes_and_sheets_in_r²SCAN": {"equal_mean_free_paths": {"1e-10_m3_C": 0.016, "percent_of_the_largest_component": 0.2}, "equal_relaxation_times": {"1e-10_m3_C": 0.023, "percent_of_the_largest_component": 0.3}}}, "copper_calculated_likewise": {"Hall_coefficient_at_295_K_1e-10_m3_C": {"with_the_phonons'_scattering": {"r²SCAN": -0.399, "PBEsol": -0.389, "RPBE": -0.477}, "equal_mean_free_paths": {"r²SCAN": -0.357, "PBEsol": -0.358, "LAK": -0.35, "HSE06": -0.375}, "equal_relaxation_times": {"r²SCAN": -0.452, "PBEsol": -0.453, "LAK": -0.444, "HSE06": -0.472}}, "transverse_magnetoresistance_at_100_T_nm_percent": {"r²SCAN": 0.027, "PBEsol": 0.027, "LAK": 0.027, "HSE06": 0.028}}, "structure_in_r²SCAN": {"conventional_cell": {"lengths_A": [6.8031, 4.2081, 17.7016], "angles_deg": [90.0, 90.0, 90.0]}, "primitive_vectors_A": [[6.8031, 0.0, 0.0], [0.0, 4.2081, 0.0], [0.0, 0.0, 17.7016]], "fractional_sites": [["Y", 0.1751, 0.25, 0.203], ["Y", 0.3249, 0.75, 0.703], ["Y", 0.8249, 0.75, 0.797], ["Y", 0.6751, 0.25, 0.297], ["Y", 0.1661, 0.25, 0.4139], ["Y", 0.3339, 0.75, 0.9139], ["Y", 0.8339, 0.75, 0.5861], ["Y", 0.6661, 0.25, 0.0861], ["Al", 0.4487, 0.25, 0.5623], ["Al", 0.0513, 0.75, 0.0623], ["Al", 0.5513, 0.75, 0.4377], ["Al", 0.9487, 0.25, 0.9377], ["Ge", 0.0264, 0.25, 0.6774], ["Ge", 0.4736, 0.75, 0.1774], ["Ge", 0.9736, 0.75, 0.3226], ["Ge", 0.5264, 0.25, 0.8226], ["Ge", 0.1379, 0.25, 0.8135], ["Ge", 0.3621, 0.75, 0.3135], ["Ge", 0.8621, 0.75, 0.1865], ["Ge", 0.6379, 0.25, 0.6865], ["Ge", 0.2473, 0.25, 0.0334], ["Ge", 0.2527, 0.75, 0.5334], ["Ge", 0.7527, 0.75, 0.9666], ["Ge", 0.7473, 0.25, 0.4666]]}, "notes_on_the_results": {"doubts": ["In HSE06 the program warned of a possible lower state, with a gap or unpaired spins, though true metals can get that warning too. None was searched for.", "For a field along at least one axis, the Hall coefficient's sign depends on the scattering.", "In r²SCAN its bands' parts of the mean Hall coefficient for equal paths nearly cancel, so unequal scattering could change even its sign.", "In r²SCAN its ρλ differs 3.5-fold between directions, so a polycrystal's Hall coefficient can lie far from this mean."]}, "run_times": ["r²SCAN relaxation of the crystal, with a search for lower electronic states, in our DFT code (24 atoms): 270 s on 32 vCPUs (AMD EPYC).", "r²SCAN Fermi sheets at 295 K, with their orbits in a magnetic field, in our DFT code (24 atoms): 986 s on 16 vCPUs (Intel Xeon).", "r²SCAN Fermi sheets at 0 K, with their orbits in a magnetic field, in our DFT code, 2 runs (24 atoms): 128 to 176 s each on 16 vCPUs (Intel Xeon).", "PBEsol Fermi sheets at 295 K, with their orbits in a magnetic field, in our DFT code, in which at least one calculation stopped for want of memory: 1,466 s on 16 vCPUs (Intel Xeon).", "PBEsol Fermi sheets at 295 K, with their orbits in a magnetic field, in our DFT code (24 atoms): 167 s on 16 vCPUs (Intel Xeon).", "LAK Fermi sheets at 295 K, with their orbits in a magnetic field, in our DFT code, in which at least one calculation stopped for want of memory: 326 s on 16 vCPUs (AMD EPYC).", "LAK Fermi sheets at 295 K, with their orbits in a magnetic field, in our DFT code (24 atoms): 121 s on 16 vCPUs (Intel Xeon).", "HSE06 Fermi sheets at 295 K, with their orbits in a magnetic field, in our DFT code (24 atoms): 1,194 s on 16 vCPUs (Intel Xeon).", "r²SCAN with spin–orbit coupling Fermi sheets at 295 K, with their orbits in a magnetic field, in our DFT code, in which at least one calculation stopped for want of memory: 675 s on 16 vCPUs (AMD EPYC).", "r²SCAN with spin–orbit coupling Fermi sheets at 295 K, with their orbits in a magnetic field, in our DFT code (24 atoms): 162 s on 16 vCPUs (AMD EPYC).", "PBEsol Fermi sheets at 295 K, for the sum over their triangles, in our DFT code, 2 runs (24 atoms): 147 to 427 s each on 16 vCPUs (AMD EPYC, Intel Xeon).", "LAK Fermi sheets at 295 K, for the sum over their triangles, in our DFT code (24 atoms): 90 s on 16 vCPUs (AMD EPYC).", "r²SCAN with spin–orbit coupling Fermi sheets at 295 K, for the sum over their triangles, in our DFT code (24 atoms): 223 s on 16 vCPUs (AMD EPYC)."]}